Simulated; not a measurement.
{"formula": "LaNi5Sn", "space_group": "P6_3/mmc", "property": "relaxed structure and formation energy", "method": {"name": "r²SCAN", "program": "dft", "known_error": "On magnetic metals in our tests, it missed measured formation enthalpies by 0.08 eV per atom and volumes by 2% on average. Its competing phases and elements may have used one too. Put on one zero, their energies agreed within 0.13 meV per atom in nine of ten, but about one magnetic run in fifty ended in another state."}, "notes": ["A learned potential took the relaxation's first steps, and DFT finished it. No distortion of lower symmetry was looked for, except any that an order of spins or orbitals brings, so the crystal may be unstable against one.", "The values with spin–orbit coupling rest on a further run, with no atom moved and the spins started along c. All the others leave it out.", "The hull is built from a list of measured and predicted phases of these elements, in the same method. Most of those were relaxed by a learned potential and then loosely by DFT, which in a few left the potential's cell as it was.", "In our tests the cohesive energies of 22 transition metals missed by 0.4 eV per atom on average, and a compound carries its elements' errors in proportion.", "The states at the Fermi level are averaged over about 0.1 eV.", "A label such as La1 counts that element's sites, in the structure's order.", "The formation energy is relative to double hcp La, ferromagnetic fcc Ni and grey Sn.", "Our list of phases has no other structure of this formula, so none was compared.", "r²SCAN puts grey tin, the reference for Sn, about 0.1 eV per atom too far below white tin, the metal (against the real difference in Mehl et al., arXiv:2010.07168). So a metal's formation energy can be about 0.1 eV too high for each Sn atom, as our fit to measured intermetallics also finds, with a wide scatter. That changes its energy above the hull only where elemental Sn is a competing phase.", "r²SCAN can give a metal moments that are too large, or that the real one lacks, and can choose the wrong order."], "caution": "Some of these results are doubtful; see the notes after them.", "values": {"formation_energy_eV_per_atom": -0.284, "energy_above_hull_meV_per_atom": 23, "cohesive_energy_eV_per_atom": 4.64, "band_gap_eV": 0.0, "states_at_fermi_level_per_eV_per_atom": 0.69, "unenhanced_sommerfeld_coefficient_mJ_per_K2_per_mol_of_atoms": 1.63, "density_g_per_cm3": 8.86, "volume_Å3_per_atom": 14.76, "magnetic_order": "antiferromagnetic", "kind_of_order_is_decided_in_this_method": false, "net_moment_μB_per_formula_unit": 0.0, "formation_energy_with_spin_orbit_eV_per_atom": -0.285, "band_gap_with_spin_orbit_eV": 0.0, "states_at_fermi_level_with_spin_orbit_per_eV_per_atom": 0.7, "dimensions_of_bonding": 3, "is_polar": false, "nearest_neighbours_Å": {"Ni–Ni": 2.46, "Ni–Sn": 2.61, "La–Ni": 2.84}, "neighbours": {"La1": "12 Ni (6 at 2.98 and 6 at 3.23 Å) and 6 Sn at 3.32 Å", "La2": "18 Ni (6 at 2.84 and 12 at 3.19 Å) and 2 Sn at 3.21 Å", "Ni1 and Ni2": "9 Ni (6 at 2.47 to 2.48 and 3 at 2.84 Å) and 3 La at 2.84 Å", "Ni3": "3 Ni at 2.46 Å, 4 Sn (1 at 2.61 and 3 at 2.96 Å) and 3 La at 2.98 Å", "Ni4": "7 Ni (5 at 2.46, 1 at 2.47 and 1 at 2.48 Å), 2 Sn at 2.73 Å and 3 La (2 at 3.19 and 1 at 3.23 Å) [icosahedron]", "Sn": "10 Ni (1 at 2.61, 6 at 2.73 and 3 at 2.96 Å) and 4 La (1 at 3.21 and 3 at 3.32 Å)"}, "lowest_mixture_of_other_formulas": [{"formula": "LaNi5", "space_group": "P6/mmm", "share_of_atoms": 0.429, "formation_energy_eV_per_atom": -0.235}, {"formula": "LaNi2Sn2", "space_group": "P2_1/m", "share_of_atoms": 0.357, "formation_energy_eV_per_atom": -0.578, "structure_is_from": "OQMD"}, {"formula": "Ni", "share_of_atoms": 0.214}], "energy_above_that_mixture_meV_per_atom": 23}, "structure": {"cell": {"a": 4.919, "c": 19.723}, "sites": [["La", "2a", 0, 0, 0], ["La", "2c", "1/3", "2/3", 0.25], ["Ni", "2b", 0, 0, 0.25], ["Ni", "2d", "1/3", "2/3", 0.75], ["Ni", "4f", "1/3", "2/3", 0.5451], ["Ni", "12k", 0.1665, 0.333, 0.6472], ["Sn", "4f", "1/3", "2/3", 0.0875]], "relaxed_in": "r²SCAN", "before_relaxation": {"source": "a calculated one from the Materials Project", "space_group": "P6_3/mmc", "cell": {"a": 4.95, "c": 19.877}, "sites": [["La", "2a", 0, 0, 0], ["La", "2c", "1/3", "2/3", 0.25], ["Ni", "2b", 0, 0, 0.25], ["Ni", "2d", "1/3", "2/3", 0.75], ["Ni", "4f", "1/3", "2/3", 0.5439], ["Ni", "12k", 0.1652, 0.3304, 0.646], ["Sn", "4f", "1/3", "2/3", 0.0876]]}}, "notes_on_the_results": {"notes": ["The relaxed crystal is itself among the listed phases, one from the Materials Project, and the Materials Project or the COD lists a sample in its space group.", "The magnetic order is undecided, since the lowest states are too close to rank with confidence."]}, "run_times": {"relaxation_and_ground_state": ["r²SCAN single point, 2 runs (28 atoms): 50 s (128 k-points, light settings) and 57 s (50 k-points, spin-polarised) on 4 vCPUs (AMD EPYC).", "r²SCAN single point, 7 runs (spin-polarised): from 26 s (28 atoms, 128 k-points, light settings) to 3.5 min (56 atoms, 64 k-points, light settings) on 16 vCPUs (AMD EPYC), summing to 11 min.", "r²SCAN relaxation (28 atoms, 128 k-points, spin-polarised, 5 steps): 70 s on 16 vCPUs (AMD EPYC).", "r²SCAN single point, 71 runs (28 atoms, 128 k-points, spin-polarised, light settings): 58 s to 28 min each on 16 vCPUs, summing to 9.7 h.", "r²SCAN single point, 5 runs (28 atoms, 128 k-points, spin-polarised, light settings): 3.8 to 30 min each on 32 vCPUs, summing to 78 min.", "r²SCAN single point, with its SCF unconverged (28 atoms, 128 k-points, spin-polarised, light settings): 17 min on 16 vCPUs (AMD EPYC).", "r²SCAN single point with band energies (28 atoms, 300 k-points, bands at 78 k-points, spin-polarised): 2.5 min on 16 vCPUs (AMD EPYC).", "r²SCAN single point with density of states (28 atoms, 72 k-points, 576-point k-mesh for the density of states, spin-polarised): 67 s on 16 vCPUs (AMD EPYC).", "r²SCAN+SOC single point with density of states (28 atoms, 72 k-points, 576-point k-mesh for the density of states): 40 min on 16 vCPUs (AMD EPYC).", "Together these used 216 vCPU-hours."]}}